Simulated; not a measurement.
{"material": "amorphous Al₅₃Y₄₇ oxynitride with 39% N", "nominal_atomic_percent": {"Al": 23.5, "N": 21.71, "O": 33.95, "Y": 20.84}, "how_its_cells_were_made": "The learned potential PET-MAD-S 1.6 cooled 6 melts of about 97 atoms (starting temperature 3400 to 4200 K) at 74 to 93 K/ps, with its pressure corrected to DFT's, to 45% of their starting temperature, and then to 300 K in a few ps. VASP, in r²SCAN+rVV10 without spin, then relaxed each glass's atoms and volume at 0 K. Springs kept the hot anions from pairing. So fast a quench leaves more disorder than a real glass has, and the composition may really crystallise or unmix.", "cell": "Number 6 of 6. One cell's values scatter about the glass's.", "atoms_in_the_cell": {"Al": 22, "N": 21, "O": 33, "Y": 21}, "structure": {"method": "A learned potential's quench, last relaxed in r²SCAN+rVV10 by our DFT code.", "cubic_cell_side_angstrom": 10.909, "positions_angstrom": {"Al": [[8.37, 1.88, 2.62], [6.59, 6.63, 7.26], [7.01, 4.18, 9.8], [10.3, 7.26, 3.43], [4.39, 8.68, 9.45], [4.69, 9.31, 4.19], [0.19, 1.26, 6.73], [0.89, 4.69, 3.43], [1.52, 8.36, 10.26], [2.41, 7.18, 4.3], [3.92, 0.7, 2.06], [0.52, 1.51, 2.17], [3.95, 6.54, 6.8], [6.86, 9.92, 2.99], [1.29, 9.77, 2.49], [9.55, 10.58, 4.12], [7.44, 9.82, 10.69], [0.16, 5.64, 9.8], [10.2, 2.72, 4.83], [1.68, 3.81, 0.53], [5.52, 6.85, 4.26], [8.05, 8.45, 5.48]], "N": [[5.08, 7.6, 7.98], [9.16, 6.84, 2.02], [4.03, 7.7, 3.55], [3.16, 7.65, 10.38], [2.18, 0.43, 2.62], [6.52, 8.54, 4.37], [2.39, 7.23, 6.12], [7.91, 0.37, 3.55], [5.37, 3.47, 10.04], [5.15, 10.66, 3.04], [10.43, 5.65, 4.33], [9.88, 0.93, 5.37], [0.0, 5.71, 8.02], [1.85, 0.71, 6.25], [7.52, 3.4, 5.98], [0.72, 2.83, 3.6], [8.27, 6.84, 6.41], [10.64, 3.12, 6.66], [1.11, 8.03, 3.14], [5.5, 5.91, 5.85], [3.75, 10.3, 8.62]], "O": [[6.83, 2.57, 2.21], [3.6, 4.97, 7.65], [0.7, 4.82, 1.62], [7.96, 9.79, 6.75], [3.24, 4.45, 0.97], [7.78, 0.62, 10.5], [10.0, 4.28, 10.3], [2.42, 5.5, 3.65], [1.11, 2.11, 0.5], [8.06, 2.96, 8.95], [6.91, 5.3, 8.41], [4.22, 9.99, 5.76], [1.16, 9.55, 0.68], [0.05, 8.98, 6.58], [4.09, 0.76, 0.33], [4.38, 2.47, 5.63], [2.3, 2.15, 8.78], [1.71, 4.73, 9.9], [7.48, 4.9, 0.44], [8.95, 3.32, 3.59], [9.41, 8.73, 4.31], [9.69, 2.0, 1.47], [4.22, 2.34, 2.81], [6.39, 5.69, 3.16], [5.06, 6.18, 0.77], [7.43, 9.19, 1.44], [1.04, 9.52, 9.02], [0.23, 7.2, 10.61], [10.1, 0.79, 8.28], [8.8, 8.92, 10.08], [5.97, 9.5, 9.86], [10.58, 10.63, 2.62], [6.03, 1.09, 7.61]], "Y": [[8.0, 5.12, 4.62], [2.53, 1.82, 4.37], [9.8, 9.51, 8.21], [2.17, 9.42, 6.94], [3.07, 6.65, 1.67], [0.04, 6.89, 6.24], [5.56, 3.84, 6.9], [9.6, 2.0, 10.17], [5.33, 3.96, 1.47], [1.55, 4.02, 7.75], [5.72, 1.23, 9.89], [8.19, 1.45, 6.92], [2.22, 0.41, 10.16], [3.96, 5.4, 9.83], [5.9, 1.73, 4.06], [9.42, 4.62, 1.56], [3.65, 1.23, 7.35], [9.93, 8.62, 0.98], [5.75, 9.75, 7.28], [9.06, 4.57, 7.62], [6.97, 6.91, 1.41]]}}, "density": {"method": "The volume that VASP's r²SCAN+rVV10 gave after the learned potential's quench.", "known_error": "It was 4% from the measured density (root mean square) in 45 oxide glasses and dense films.", "g_per_cm3": 4.2}, "thermal_conductivity": {"method": "Calculated by the harmonic theory of Allen and Feldman, in r²SCAN+rVV10 without spin, by our plane-wave PAW DFT code. That relaxed the cell's atoms again at its volume, to 0.003 eV/Å, and found its force constants by perturbation theory, at 500 eV and Γ. They were interpolated to 4×4×4 wavevectors, with the long-ranged forces of the Born charges. A mode's diffusivity sums its couplings to the others by the heat flux, and we gave that sum's delta function a Gaussian's standard deviation of 1.3 meV, which is four spacings of the lower half of the modes. The modes have Bose–Einstein statistics, and the structure is frozen at every temperature. Anharmonicity, the long free paths of sound waves, any electrons' heat and a film's interfaces are left out.", "known_error": "It usually reads low, and it failed its check on films. For about 55 bulk oxide glasses at room temperature, it gave a median 0.8 of the measured value, and 0.65 to 1.1 for eight in ten. About a quarter of those were measured as diffusivities, which we multiplied by our own heat capacities. For 19 oxide and nitride films the median was 0.8 too, but that range was 0.5 to 1.6, and it predicted the changes between one laboratory's films no better than assuming none. In–Zn and In–Ga–Zn oxides read 0.45 to 0.75, and no oxide of Hf or Zr could be checked. Other temperatures are nearly unchecked, and the cold values can be much lower still, as Si₃N₄'s was at 100 K.", "at_300_k_w_per_m_k": 0.912, "along_x_y_and_z_at_300_k_w_per_m_k": [0.994, 0.862, 0.88], "by_temperature_w_per_m_k": {"100 K": 0.422, "150 K": 0.608, "200 K": 0.745, "250 K": 0.842, "300 K": 0.912, "400 K": 1.0, "500 K": 1.05, "600 K": 1.08}}, "dielectric_response": {"method": "Perturbation theory in r²SCAN+rVV10 by our DFT code, on a shifted 2×2×2 mesh, with the ions' part from the harmonic modes at Γ. One soft mode can dominate that part in a cell.", "known_error": "These weren't themselves checked against measurements. In 356 oxide cells both constants were a median 2% above those of a method in VASP, whose static constant erred by about 25% against measured oxides. That one was 1.6 to 1.8 times too high for five of nine films with much La or Zr, and only 0.4 to 0.6 of the four highest measured constants, those of Nb₂O₅, SrTa₂O₆, LaLuO₃ and a bismuth borate.", "electronic_dielectric_constant": 4.19, "static_dielectric_constant": 14.5, "mean_born_charges_e": {"Al": 2.55, "N": -2.66, "O": -2.3, "Y": 3.6}}, "run_times": ["r²SCAN+rVV10 relaxation, perturbation theory with a field and Allen–Feldman sums in our DFT code (97 atoms): 420 s on 16 vCPUs (AMD EPYC)."]}